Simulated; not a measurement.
{"formula": "Ta4Cr", "space_group": "I4/m", "property": "magnetic ground state among collinear orders", "method": {"name": "r²SCAN", "program": "dft", "known_error": "On metals of V to Ni other than oxides and halides in our tests, it told rightly whether a magnet has a net moment or is an antiferromagnet in 82 of 96, made strong magnets' net moments 14% too large on average, and gave moments to 13 of 22 that have no magnetic order. Its competing phases and elements may have used any of our builds. Put on one zero, their energies agreed within 0.13 meV per atom in nine of ten, but about one magnetic run in fifty ended in another state."}, "notes": ["The values leave out spin–orbit coupling.", "r²SCAN puts the magnetic metals Cr, Fe and Co too low in energy beside many of their compounds, so one that has been made can seem unstable, most of all where that element is among its competing phases."], "structure": {"cell": {"a": 7.273, "c": 3.175}, "sites": [["Ta", "8h", 0.2151, 0.4107, 0], ["Cr", "2a", 0, 0, 0]], "relaxed_in": "r²SCAN", "starting_structure": "a calculated one from the Alexandria database"}, "values": {"magnetic_order": "none", "kind_of_order_is_decided_in_this_method": true, "net_moment_μB_per_formula_unit": 0.0}, "ground_state": {"method": "r²SCAN", "program": "dft", "energy_above_hull_meV_per_atom": 69}, "notes_on_the_results": {"notes": ["No lower state came from starting with parallel or opposed spins."]}}